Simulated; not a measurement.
{"material": "amorphous Ge₂₀As₁₉Se₃₇S₂₄", "nominal_atomic_percent": {"As": 19.0, "Ge": 20.0, "S": 24.0, "Se": 37.0}, "how_its_cells_were_made": "A learned potential (a NEP) cooled 6 melts of about 100 atoms (starting temperature 1200 K) at 0.7 K/ps, under 0.3 GPa, and another, PET-MAD, annealed them. VASP, in r²SCAN+rVV10 without spin, then relaxed each glass's atoms and volume at 0 K. The melts were cooled under a load, which was chosen to bring six trial glasses near their measured densities. So fast a quench leaves more disorder than a real glass has, and the composition may really crystallise or unmix.", "cell": "Number 2 of 6. One cell's values scatter about the glass's.", "atoms_in_the_cell": {"As": 20, "Ge": 21, "S": 25, "Se": 38}, "structure": {"method": "A learned potential's quench, last relaxed in r²SCAN+rVV10 by our DFT code.", "cubic_cell_side_angstrom": 14.542, "positions_angstrom": {"As": [[1.68, 13.02, 8.5], [13.46, 2.65, 3.12], [11.01, 2.72, 6.5], [6.99, 4.85, 10.55], [13.5, 7.53, 2.9], [1.54, 6.14, 5.42], [5.42, 0.77, 2.39], [5.57, 12.6, 12.33], [6.84, 5.97, 1.39], [4.97, 5.65, 4.7], [8.79, 3.21, 7.55], [9.25, 4.99, 9.24], [4.14, 6.61, 12.44], [11.36, 10.12, 9.59], [14.1, 7.34, 6.25], [2.13, 5.19, 12.99], [3.42, 0.77, 0.88], [3.29, 12.49, 1.66], [12.09, 7.92, 10.56], [1.63, 1.04, 2.59]], "Ge": [[10.73, 0.63, 1.57], [4.34, 9.77, 14.52], [12.5, 3.88, 9.18], [0.91, 5.18, 8.42], [6.87, 11.68, 6.68], [11.9, 14.27, 4.66], [12.74, 7.92, 13.99], [3.84, 2.88, 14.3], [11.59, 13.5, 13.01], [8.31, 13.8, 14.03], [4.15, 13.81, 6.57], [6.93, 4.13, 4.65], [4.54, 1.96, 4.4], [10.32, 6.35, 1.27], [10.68, 5.56, 12.51], [4.03, 6.92, 8.87], [12.62, 10.5, 5.7], [3.92, 10.4, 7.84], [13.6, 12.77, 10.86], [9.63, 9.89, 6.0], [6.11, 1.62, 12.02]], "S": [[3.12, 4.9, 8.61], [11.82, 5.4, 7.88], [0.37, 7.37, 8.38], [6.34, 12.85, 14.47], [13.67, 1.08, 4.78], [9.92, 12.23, 13.77], [14.5, 4.11, 10.15], [8.52, 0.38, 1.4], [2.69, 3.06, 12.38], [10.78, 8.35, 0.41], [11.0, 10.05, 4.22], [9.53, 4.87, 14.28], [3.83, 8.28, 7.07], [2.96, 0.81, 5.51], [3.64, 14.13, 8.72], [11.62, 13.4, 2.63], [14.38, 1.6, 1.31], [3.2, 7.93, 14.03], [5.97, 2.58, 6.0], [0.84, 14.01, 10.38], [9.11, 11.81, 6.97], [11.57, 13.72, 10.78], [6.0, 10.86, 8.57], [6.89, 7.45, 14.15], [6.06, 2.96, 13.81]], "Se": [[12.26, 1.71, 8.33], [6.33, 6.29, 8.73], [4.29, 0.1, 12.07], [0.24, 9.6, 5.61], [0.42, 4.17, 6.33], [13.64, 10.87, 9.38], [3.25, 10.12, 2.09], [0.94, 6.16, 3.12], [12.89, 12.73, 6.27], [1.26, 13.17, 2.77], [6.56, 10.26, 4.79], [3.58, 11.38, 12.94], [11.54, 1.12, 13.93], [3.33, 11.66, 5.91], [6.73, 9.59, 0.05], [7.51, 3.21, 2.66], [8.61, 6.9, 2.75], [5.26, 7.12, 2.85], [4.99, 13.07, 3.26], [9.99, 0.62, 5.71], [11.05, 2.66, 2.7], [3.47, 3.99, 3.71], [9.87, 7.53, 11.47], [3.14, 8.02, 10.73], [2.4, 10.93, 9.57], [3.07, 4.89, 0.68], [14.52, 8.38, 0.87], [6.5, 13.99, 6.37], [11.43, 9.01, 7.38], [10.52, 3.69, 10.92], [8.19, 0.45, 11.98], [12.96, 5.73, 13.04], [13.75, 12.56, 13.23], [6.07, 2.7, 9.91], [13.04, 9.41, 12.22], [8.74, 5.01, 5.95], [7.75, 8.51, 5.83], [12.32, 5.53, 2.24]]}}, "density": {"method": "The volume that VASP's r²SCAN+rVV10 gave after the learned potential's quench.", "known_error": "It was about 4% under the measured density in 32 chalcogenide glasses and films.", "g_per_cm3": 3.69}, "thermal_conductivity": {"method": "Calculated by the harmonic theory of Allen and Feldman, in r²SCAN+rVV10 without spin, by our plane-wave PAW DFT code. That relaxed the cell's atoms again at its volume, to 0.003 eV/Å, and found its force constants by perturbation theory, at 300 eV and Γ. They were interpolated to 4×4×4 wavevectors, with the long-ranged forces of the Born charges. A mode's diffusivity sums its couplings to the others by the heat flux, and we gave that sum's delta function a Gaussian's standard deviation of 0.46 meV, which is four spacings of the lower half of the modes. The modes have Bose–Einstein statistics, and the structure is frozen at every temperature. Anharmonicity, the long free paths of sound waves, any electrons' heat and a film's interfaces are left out.", "known_error": "It usually reads low, and it failed its check on changes. For about 35 chalcogenide glasses and films at room temperature, it gave a median of about 0.75 of the measured value, and 0.6 to 1.15 for eight in ten. Most bulk selenides read about 0.7, as did Ge₂Sb₂Te₅, the best-measured film, while one laboratory's films and two Te-rich glasses mostly read high. It followed the changes among bulk Ge–Ga–Se glasses, but among like tellurides it did worse than assuming none. Other temperatures are unchecked, and many such glasses soften or crystallise below 600 K.", "at_300_k_w_per_m_k": 0.166, "along_x_y_and_z_at_300_k_w_per_m_k": [0.17, 0.158, 0.17], "by_temperature_w_per_m_k": {"100 K": 0.144, "150 K": 0.156, "200 K": 0.161, "250 K": 0.164, "300 K": 0.166, "400 K": 0.168, "500 K": 0.169, "600 K": 0.169}}, "dielectric_response": {"method": "Perturbation theory in r²SCAN+rVV10 by our DFT code, on one shifted k-point, with the ions' part from the harmonic modes at Γ. One soft mode can dominate that part in a cell.", "known_error": "These weren't checked against measurements, and defect levels in a quenched cell's gap can inflate them. In 99 chalcogenide cells the electronic constant was a median 6% above that of a method in VASP, and the static one 9%.", "electronic_dielectric_constant": 6.23, "static_dielectric_constant": 9.44, "mean_born_charges_e": {"As": 1.18, "Ge": 2.56, "S": -1.48, "Se": -1.07}}, "run_times": ["r²SCAN+rVV10 relaxation, perturbation theory with a field and Allen–Feldman sums in our DFT code (104 atoms): 1,009 s on 16 vCPUs (AMD EPYC)."]}